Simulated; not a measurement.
{"formula": "ZrRuAl2", "space_group": "P4/mmm", "property": "electric field gradients and quadrupole couplings", "method": {"name": "r²SCAN", "program": "dft", "known_error": "In our tests on 74 crystals, 83 quadrupole couplings of various elements lay typically 10% from the measured ones, and within 25% four times in five, though small ones can be far off."}, "notes": ["The gradients are for atoms at rest. Vzz is the tensor's principal value of largest size. A coupling is the size of eQVzz/h, for the isotope's tabulated quadrupole moment Q (Stone, IAEA, INDC(NDS)-0833, 2021)."], "caution": "Some of these results are doubtful; see the notes after them.", "structure": {"cell": {"a": 3.054, "c": 6.945}, "sites": [["Zr", "1a", 0, 0, 0], ["Ru", "1b", 0, 0, 0.5], ["Al", "2h", 0.5, 0.5, 0.3026]], "relaxed_in": "r²SCAN", "starting_structure": "a calculated one from the Alexandria database"}, "values": {"sites": {"Zr": {"Vzz_1e21_V_per_m2": 1.51, "asymmetry": 0.0, "isotope": "91Zr", "quadrupole_coupling_size_MHz": 6.41, "highest_NQR_line_MHz": 1.92}, "Ru": {"Vzz_1e21_V_per_m2": 2.67, "asymmetry": 0.0, "isotope": "101Ru", "quadrupole_coupling_size_MHz": 29.7, "highest_NQR_line_MHz": 8.91}, "Al": {"Vzz_1e21_V_per_m2": -1.01, "asymmetry": 0.0, "Vzz_axis": "along c (towards a neighbouring Al)", "isotope": "27Al", "quadrupole_coupling_size_MHz": 3.6, "highest_NQR_line_MHz": 1.08}}}, "ground_state": {"method": "r²SCAN", "program": "dft", "energy_above_hull_meV_per_atom": 100, "magnetic_order": "none"}, "notes_on_the_results": {"notes": ["By Löwdin's projections, Al's p orbital along the axis of Vzz holds 0.80 electrons, and the two across it 0.72 each on average. These counts move charge from anions to cations, so they compare only between sites with like neighbours, and to about 0.03 electron. In our tests an imbalance of under 0.2 electron followed the gradient poorly.", "At Zr and Ru, a coarser mesh of k-points may change the gradient by up to a quarter, or by 0.04 × 10²¹ V/m² where it is small."]}, "run_times": {"this_property": ["r²SCAN single point with electric field gradients (4 atoms, 14,872 k-points): 9 s on 16 vCPUs (AMD EPYC).", "r²SCAN single point with electric field gradients (4 atoms, 5,776 k-points): 11 s on 4 vCPUs (AMD EPYC).", "r²SCAN single point (4 atoms, 3,240 k-points): 10 s on 4 vCPUs (AMD EPYC).", "Together these used 3.8 vCPU-minutes."]}}